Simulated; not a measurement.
{"formula": "RbBaSb", "space_group": "P6_3/mmc", "property": "spin–orbit splittings at the band edges", "method": {"name": "r²SCAN with spin–orbit coupling", "program": "dft", "known_error": "In our tests on 11 semiconductors with no atom heavier than tellurium, r²SCAN's split-off energies were typically 5% under the measured ones (in Carrier and Wei, arXiv:cond-mat/0403409), while its gaps are usually too narrow, and its spin splittings have had only one test against measurement (Sakano et al., arXiv:1205.3005)."}, "notes": ["The bands, and so the gap, were made self-consistent with spin–orbit coupling, with no atom moved.", "The crystal has an inversion, which with time reversal keeps every level twofold, so no band's spins are split.", "The remaining notes are on the crystal's structure and ground state.", "Without spin–orbit coupling, a narrow gap in r²SCAN+rVV10 of a compound of Sb, Te, Hg or Tl can be too wide as well as too narrow."], "values": {"r²SCAN_gap_without_the_coupling_eV": 0.73, "r²SCAN_gap_with_the_coupling_eV": 0.7, "valence_top_at": "Γ", "conduction_bottom_at": "K", "valence_spin_splitting_meV": 0, "valence_spin_splitting_coefficient_α_eV_Å": 0, "conduction_spin_splitting_meV": 0, "conduction_spin_splitting_coefficient_α_eV_Å": 0}, "structure": {"cell": {"a": 6.07, "c": 7.444}, "sites": [["Rb", "2a", 0, 0, 0], ["Ba", "2c", "1/3", "2/3", 0.25], ["Sb", "2d", "1/3", "2/3", 0.75]], "relaxed_in": "r²SCAN+rVV10", "starting_structure": "a calculated one from the Alexandria database"}, "ground_state": {"method": "r²SCAN+rVV10", "program": "dft", "energy_above_hull_meV_per_atom": 0, "magnetic_order": "none"}, "notes_on_the_results": {"notes": ["Without the coupling, neither edge is a threefold level that lies clear of the other bands, so no split-off energy is given."]}, "run_times": {"this_property": ["r²SCAN single point, 2 runs (6 atoms): 6 s (48 k-points) and 14 s (180 k-points) on 4 vCPUs (Intel Xeon).", "r²SCAN single point with band energies, 2 runs (6 atoms, 5×5×5 k-mesh): 11 s (bands at 6 k-points) and 20 s (bands at 69 k-points) on 4 vCPUs (Intel Xeon).", "r²SCAN+SOC single point with band energies (6 atoms, 100 k-points, with a search for the band edges over many further k-points): 7 s on 16 vCPUs (Intel Xeon).", "Together these used 5.3 vCPU-minutes."]}}